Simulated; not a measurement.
{"formula": "La6SbO12", "space_group": "R-3", "property": "relaxed structure and formation energy", "method": {"name": "r²SCAN", "program": "dft", "known_error": "On oxides and halides in our tests, it missed measured formation enthalpies by 0.07 eV per atom and volumes by 1% on average. Its competing phases and elements may have used one too. Put on one zero, their energies agreed within 0.13 meV per atom in nine of ten, but about one magnetic run in fifty ended in another state."}, "notes": ["A learned potential took the relaxation's first steps, and DFT finished it. No distortion of lower symmetry was looked for, except any that an order of spins or orbitals brings, so the crystal may be unstable against one.", "The values with spin–orbit coupling rest on a further run, with no atom moved and the spins started along c. All the others leave it out.", "The hull is built from a list of measured and predicted phases of these elements, in the same method. Most of those were relaxed by a learned potential and then loosely by DFT, which in a few left the potential's cell as it was.", "The states at the Fermi level are averaged over about 0.1 eV.", "A label such as O1 counts that element's sites, in the structure's order.", "The formation energy is relative to double hcp La, rhombohedral Sb and O₂ molecules.", "Our list of phases has no other structure of this formula, so none was compared.", "Without a U, r²SCAN can turn an insulating oxide or halide with moments into a metal.", "r²SCAN can give a metal moments that are too large, or that the real one lacks, and can choose the wrong order."], "caution": "Some of these results are doubtful; see the notes after them.", "structure": {"cell": {"a": 10.362, "c": 9.907}, "sites": [["La", "18f", 0.051, 0.2581, 0.6534], ["Sb", "3a", 0, 0, 0], ["O", "18f", 0.0383, 0.2275, 0.4043], ["O", "18f", 0.0419, 0.1835, 0.8929]], "relaxed_in": "r²SCAN", "before_relaxation": {"source": "a calculated one from the Alexandria database", "space_group": "R-3", "cell": {"a": 10.41, "c": 9.941}, "sites": [["La", "18f", 0.0495, 0.257, 0.6524], ["Sb", "3a", 0, 0, 0], ["O", "18f", 0.0371, 0.2273, 0.4042], ["O", "18f", 0.0414, 0.1847, 0.8925]]}}, "values": {"formation_energy_eV_per_atom": -3.245, "energy_above_hull_meV_per_atom": 49, "cohesive_energy_eV_per_atom": 6.41, "band_gap_eV": 0.0, "states_at_fermi_level_per_eV_per_atom": 0.58, "unenhanced_sommerfeld_coefficient_mJ_per_K2_per_mol_of_atoms": 1.36, "density_g_per_cm3": 6.2, "volume_Å3_per_atom": 16.16, "magnetic_order": "ferromagnetic", "kind_of_order_is_decided_in_this_method": false, "net_moment_μB_per_formula_unit": 1.0, "formation_energy_with_spin_orbit_eV_per_atom": -3.244, "band_gap_with_spin_orbit_eV": 0.0, "states_at_fermi_level_with_spin_orbit_per_eV_per_atom": 0.58, "dimensions_of_bonding": 3, "is_polar": false, "nearest_neighbours_Å": {"Sb–O": 2.03, "La–O": 2.34}, "neighbours": {"La": "7 O at 2.34 to 2.69 Å", "Sb": "6 O at 2.03 Å [SbO₆ octahedron, angles 85 to 95°]", "O1": "4 La at 2.34 to 2.48 Å", "O2": "1 Sb at 2.03 Å and 3 La (1 at 2.48, 1 at 2.59 and 1 at 2.69 Å)"}, "shortest_distances_of_other_pairs_Å": {"La–Sb": 3.76, "La–La": 3.76}, "lowest_mixture_of_other_formulas": [{"formula": "La3SbO7", "space_group": "Cmcm", "share_of_atoms": 0.579, "formation_energy_eV_per_atom": -3.158, "structure_is_from": "the Materials Project"}, {"formula": "La2O3", "space_group": "P-3m1", "share_of_atoms": 0.263, "formation_energy_eV_per_atom": -3.683, "structure_is_from": "the Materials Project"}, {"formula": "La2O2(O2)", "space_group": "C2/m", "share_of_atoms": 0.158, "formation_energy_eV_per_atom": -3.141, "structure_is_by_analogy": true}], "energy_above_that_mixture_meV_per_atom": 49}, "notes_on_the_results": {"notes": ["The relaxed crystal is itself among the listed phases, one from Alexandria.", "The magnetic order is undecided, since no order with opposed spins was tried.", "Its Fermi level lies less than 0.1 eV below a gap of about 4.1 eV, with 1 hole between them for every 19 atoms."]}, "run_times": {"relaxation_and_ground_state": ["The learned potential PET-MAD, first guess at the structure, which DFT may not use (19 atoms): 11 s on 4 vCPUs (Intel Xeon).", "r²SCAN single point, 2 runs (19 atoms): 14 s (100 k-points, light settings) and 23 s (54 k-points, spin-polarised) on 4 vCPUs (AMD EPYC).", "r²SCAN single point, 4 runs (19 atoms): from 8 s (100 k-points, spin-polarised, light settings) to 17 s (320 k-points) on 16 vCPUs (AMD EPYC), summing to 50 s.", "r²SCAN relaxation, 2 runs (19 atoms, 162 k-points): 14 s (4 steps) and 18 s (spin-polarised, 5 steps) on 16 vCPUs (AMD EPYC).", "r²SCAN single point with band energies, 2 runs (19 atoms, 320 k-points, spin-polarised): 29 s (bands at 7 k-points) and 59 s (bands at 138 k-points) on 16 vCPUs (AMD EPYC).", "r²SCAN single point with density of states (19 atoms, 81 k-points, 648-point k-mesh for the density of states, spin-polarised): 21 s on 16 vCPUs (AMD EPYC).", "r²SCAN+SOC single point with density of states (19 atoms, 81 k-points, 648-point k-mesh for the density of states): 4.0 min on 16 vCPUs (AMD EPYC).", "Together these used 2.0 vCPU-hours."]}}